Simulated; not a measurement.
{"formula": "Cs5At2Cl3", "space_group": "C2/m", "property": "electric field gradients and quadrupole couplings", "method": {"name": "r²SCAN+rVV10", "program": "dft", "known_error": "In our tests on 74 crystals, 83 quadrupole couplings of various elements lay typically 10% from the measured ones, and within 25% four times in five, though small ones can be far off."}, "notes": ["The gradients are for atoms at rest. Vzz is the tensor's principal value of largest size. A coupling is the size of eQVzz/h, for the isotope's tabulated quadrupole moment Q (Stone, IAEA, INDC(NDS)-0833, 2021). A site's number counts its element's sites in the structure's order.", "Spin–orbit coupling is left out, which can move the gradients at and beside At. In our tests it moved some heavy elements' by next to nothing, and Bi's in Bi₂Se₃ by over half.", "We haven't compared a gradient at At with measurement, so the known error doesn't cover it.", "The remaining notes are on the crystal's structure and ground state.", "Nearly all the compounds of At from which the hull is built are copies of like elements' compounds, so a missing competing phase is likelier than usual.", "Spin–orbit coupling, left out unless a result names it, is strong in At. In our r²SCAN tests it raised four astatides' formation energies by 0.2 eV per At atom, lowered KAtF₄'s by as much, and narrowed the astatides' gaps by up to 0.9 eV.", "The gap in r²SCAN+rVV10 is typically 20 to 30% too narrow, by our tests.", "With spin–orbit coupling a gap in r²SCAN+rVV10 is usually too narrow, so it needn't be nearer the real one than the gap without."], "caution": "Some of these results are doubtful; see the notes after them.", "structure": {"cell": {"a": 18.274, "b": 5.133, "c": 12.956, "beta": 125.73}, "sites": [["Cs", "2a", 0, 0, 0], ["Cs", "4i", 0.0834, 0, 0.4128], ["Cs", "4i", 0.2996, 0, 0.1902], ["At", "4i", 0.3303, 0, 0.7298], ["Cl", "2d", 0, 0.5, 0.5], ["Cl", "4i", 0.1169, 0, 0.876]], "relaxed_in": "r²SCAN+rVV10", "starting_structure": "a guess, made by putting other elements into another crystal's structure, with its cell estimated from like compounds, by learned potentials and a fit to DFT's volumes"}, "values": {"sites": {"Cs1": {"Vzz_1e21_V_per_m2": -8.38, "asymmetry": 0.06, "isotope": "133Cs", "quadrupole_coupling_size_MHz": 0.695, "highest_NQR_line_MHz": 0.149}, "Cs2": {"Vzz_1e21_V_per_m2": -2.53, "asymmetry": 0.54, "isotope": "133Cs", "quadrupole_coupling_size_MHz": 0.21, "highest_NQR_line_MHz": 0.044}, "Cs3": {"Vzz_1e21_V_per_m2": 1.07, "asymmetry": 0.44, "isotope": "133Cs", "quadrupole_coupling_size_MHz": 0.089, "highest_NQR_line_MHz": 0.019}, "At": {"Vzz_1e21_V_per_m2": 1.08, "asymmetry": 0.92}, "Cl1": {"Vzz_1e21_V_per_m2": -0.49, "asymmetry": 0.33, "Vzz_axis": "at 69° to its shortest bond (to Cs)", "isotope": "35Cl", "quadrupole_coupling_size_MHz": 0.96, "highest_NQR_line_MHz": 0.489}, "Cl2": {"Vzz_1e21_V_per_m2": 0.38, "asymmetry": 0.58, "Vzz_axis": "at 66° to its shortest bond (to Cs)", "isotope": "35Cl", "quadrupole_coupling_size_MHz": 0.741, "highest_NQR_line_MHz": 0.391}}}, "ground_state": {"method": "r²SCAN+rVV10", "program": "dft", "energy_above_hull_meV_per_atom": 61, "magnetic_order": "none"}, "notes_on_the_results": {"notes": ["By Löwdin's projections, Cl1's p orbital along the axis of Vzz holds 1.84 electrons, and the two across it 1.84 each on average; Cl2's p orbital along the axis of Vzz holds 1.83 electrons, and the two across it 1.84 each on average. These counts move charge from anions to cations, so they compare only between sites with like neighbours, and to about 0.03 electron. In our tests an imbalance of under 0.2 electron followed the gradient poorly.", "Where the asymmetry is near 1, Vzz's sign and axis say little."]}, "run_times": {"this_property": ["r²SCAN+rVV10 single point with electric field gradients (10 atoms, 80 k-points): 13 s on 16 vCPUs (Intel Xeon).", "r²SCAN+rVV10 single point (10 atoms, 80 k-points): 33 s on 16 vCPUs (Intel Xeon).", "Together these used 12 vCPU-minutes."]}}